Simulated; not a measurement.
{"formula": "SrPbO3", "space_group": "Pnma", "property": "a U for most anions' p and metals' d shells, and the gap", "method": {"name": "ACBN0, starting from the crystal as relaxed in r²SCAN", "program": "Octopus 16.4; Quantum ESPRESSO 7.5", "run_in": "PBEsol+U by ACBN0", "as_run": ["Octopus calculated a U, less its J, for each shell below, from its own orbitals and occupations by ACBN0, self-consistently in PBEsol, without spin or spin–orbit coupling and with no atom moved."], "by_quantity": ["band gap: PBEsol with ACBN0's U's"], "in_general": "ACBN0 gives most anions' p shells and most metals' filled or filling d shells a U, from their Hartree–Fock energy, self-consistently in PBEsol without spin–orbit coupling. Its orbitals aren't orthogonalised, which can change gaps by 1 eV. A magnet starts from its ground state's order, and its orbitals' states aren't searched. On 67 crystals, four magnetic, our tests missed measured gaps by 0.5 eV on average, and by up to 2.4. Octopus calculates the U's and the bands, and Quantum ESPRESSO checks the gap with the same U's. Our own scripts read the gaps from them."}, "notes": ["Octopus calculated a U, less its J, for each shell below, from its own orbitals and occupations by ACBN0, self-consistently in PBEsol, without spin or spin–orbit coupling and with no atom moved.", "The band edges were sought on the k-mesh, and at the ground state's own edges and nearest valleys."], "values": {"band_gap_by_ACBN0_in_eV": 1.78, "mean_U_of_the_most_electronegative_anion's_p_shell_by_ACBN0_in_eV": 8.3}, "structure": {"cell": {"a": 6.013, "b": 8.355, "c": 5.876}, "sites": [["Sr", "4c", 0.0491, 0.25, 0.4875], ["Pb", "4a", 0, 0, 0], ["O", "4c", 0.4639, 0.25, 0.597], ["O", "8d", 0.2045, 0.5511, 0.7016]], "relaxed_in": "r²SCAN", "starting_structure": "a measured one from the Crystallography Open Database"}, "notes_on_the_results": {"notes": ["Hubbard U: Pb 5d 13.86, O1 2p 8.32 and O2 2p 8.36 eV. No other shell gets one. A state counts towards a U by its share on that shell, so the U is smaller, often by half, where the shell's band mixes with another.", "Band gap: those U's give 1.78 eV (Quantum ESPRESSO, which checks it, gives 1.76 eV). It is direct. In plain PBEsol, on the same structure, the gap is 0.87 eV."]}, "run_times": {"this_calculation": ["Octopus, PBEsol ACBN0 self-consistent DFT+U ground state with a second run without U (20 atoms, 32 k-points, 36×36×50 real-space grid): 28 min on 16 vCPUs (AMD EPYC)."]}}